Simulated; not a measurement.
{"formula": "AgPbH2Cl8", "space_group": "P-1", "property": "relaxed structure and formation energy", "method": {"name": "r²SCAN+rVV10", "program": "our DFT code", "known_error": "On molecular and organic crystals with hydrogen in our tests, none with a Hubbard U, it put 14 formation energies 0.1 eV per atom below their measured enthalpies, and made volumes 5% too small, on average. Its competing phases and elements may have used any of our builds. Put on one zero, their energies agreed within 0.13 meV per atom in nine of ten, but about one magnetic run in fifty ended in another state."}, "notes": ["The values with spin–orbit coupling rest on a further run, with no atom moved and the spins started along c. All the others leave it out. In our tests on six compounds, our DFT code and VASP differed by 0.01 eV per atom on average in the coupling's effect on the formation energy.", "The hull is built from a list of measured and predicted phases of these elements, in the same method. Most of those were relaxed by a learned potential and then loosely by DFT, which in a few left the potential's cell as it was.", "In our tests the cohesive energies of 22 transition metals missed by 0.4 eV per atom on average, and a compound carries its elements' errors in proportion.", "Without spin–orbit coupling, which lowers free atoms of Tl, Pb, Bi and Po, the cohesive energy is too high.", "A label such as Cl1 counts that element's sites, in the structure's order.", "Through its 6 Cl, Ag shares edges with 2 Pb. Through its 6 Cl, Pb shares edges with 2 Ag.", "The formation energy is relative to fcc Ag, fcc Pb, H₂ molecules and Cl₂ molecules.", "Our list of phases has no other structure of this formula, so none was compared.", "Its gap is called direct or indirect in the zone of the magnetic cell, which is twice as large as the crystal's primitive cell and folds its bands.", "Without a U, the gap in r²SCAN+rVV10 of a compound with moments on an open d shell can be several times too narrow.", "r²SCAN+rVV10 can choose the wrong magnetic order, or give one to a crystal that really has none."], "values": {"formation_energy_eV_per_atom": -0.709, "energy_above_hull_meV_per_atom": 46, "cohesive_energy_eV_per_atom": 2.5, "band_gap_eV": 0.69, "gap_is_direct": false, "least_direct_gap_eV": 0.71, "density_g_per_cm3": 3.45, "volume_Å3_per_atom": 24.13, "magnetic_order": "antiferromagnetic", "kind_of_order_is_decided_in_this_method": true, "net_moment_μB_per_formula_unit": 0.0, "formation_energy_with_spin_orbit_eV_per_atom": -0.691, "band_gap_with_spin_orbit_eV": 0.69, "dimensions_of_bonding": 1, "is_polar": false, "nearest_neighbours_Å": {"H–Cl": 1.3, "Ag–Cl": 2.48, "Pb–Cl": 2.49}, "neighbours": {"Ag": "6 Cl (2 at 2.48, 2 at 2.49 and 2 at 2.89 Å) [AgCl₆ octahedron, uneven bonds]", "Pb": "6 Cl (2 at 2.49, 2 at 2.58 and 2 at 2.59 Å) [PbCl₆ octahedron, angles 85 to 95°]", "H": "1 Cl at 1.30 Å, facing 1 Cl at 2.27 Å (Cl–H···Cl 172°)", "Cl1 and Cl2": "1 Ag at 2.48 to 2.49 Å and 1 Pb at 2.58 to 2.59 Å (Ag–Cl–Pb 92 to 93°)", "Cl3": "1 H at 2.27 Å (bonded to another atom) and 1 Pb at 2.49 Å", "Cl4": "1 H at 1.30 Å and 1 Ag at 2.89 Å"}, "shortest_distances_of_other_pairs_Å": {"Ag–Pb": 3.66}, "lowest_mixture_of_other_formulas": [{"formula": "HCl", "space_group": "Cmc2_1", "share_of_atoms": 0.333, "formation_energy_eV_per_atom": -0.632, "structure_is_from": "the Materials Project"}, {"formula": "PbCl2", "space_group": "Pnma", "share_of_atoms": 0.25, "formation_energy_eV_per_atom": -1.464, "structure_is_from": "the Materials Project"}, {"formula": "Ag3Cl5", "space_group": "C2/m", "share_of_atoms": 0.222, "formation_energy_eV_per_atom": -0.621, "structure_is_by_analogy": true}, {"formula": "Cl2", "space_group": "Cmce", "share_of_atoms": 0.194, "formation_energy_eV_per_atom": -0.207, "structure_is_from": "the Materials Project"}], "energy_above_that_mixture_meV_per_atom": 46}, "structure": {"cell": {"a": 6.092, "b": 6.516, "c": 7.32, "alpha": 88.87, "beta": 89.3, "gamma": 85.31}, "sites": [["Ag", "1a", 0, 0, 0], ["Pb", "1b", 0, 0, 0.5], ["H", "2i", 0.2651, 0.3413, 0.1828], ["Cl", "2i", 0.235, 0.8255, 0.2412], ["Cl", "2i", 0.2369, 0.8299, 0.7604], ["Cl", "2i", 0.2394, 0.2929, 0.4899], ["Cl", "2i", 0.2732, 0.3417, 0.0047]], "relaxed_in": "r²SCAN+rVV10", "before_relaxation": {"source": "a calculated one from the Alexandria database", "space_group": "P-1", "cell": {"a": 6.798, "b": 7.349, "c": 7.498, "alpha": 87.07, "beta": 88.24, "gamma": 86.07}, "sites": [["Ag", "1a", 0, 0, 0], ["Pb", "1b", 0, 0, 0.5], ["H", "2i", 0.2565, 0.3153, 0.1765], ["Cl", "2i", 0.2056, 0.8426, 0.2399], ["Cl", "2i", 0.2128, 0.8518, 0.7638], ["Cl", "2i", 0.2167, 0.2626, 0.4756], ["Cl", "2i", 0.2705, 0.3272, 0.0022]]}}, "notes_on_the_results": {"notes": ["DFT reaches this structure both by itself and after a learned potential has taken the relaxation's first steps. No distortion of lower symmetry was looked for, except any that an order of spins or orbitals brings, so the crystal may be unstable against one.", "The strongest bonds, judged by their lengths, form chains, and the shortest contact between those is H–Cl at 3.17 Å. Between atoms other than H it is Cl–Cl at 3.55 Å.", "Spin–orbit coupling changes the gap by at most a third, and on average narrows the direct gaps by under a third of the least one, so the bands are taken not to be inverted by it."]}, "run_times": {"relaxation_and_ground_state": ["The learned potential PET-MAD, first guess at the structure, which DFT may not use (12 atoms): 11 s on 4 vCPUs (Intel Xeon).", "Our DFT code, r²SCAN+rVV10 single point, 20 runs: from 5 s (12 atoms, 64 k-points, light settings) to 39 s (12 atoms, 192 k-points, spin-polarised) on 16 vCPUs (Intel Xeon), summing to 6.0 min.", "Our DFT code, r²SCAN+rVV10 relaxation, 5 runs (spin-polarised): from 11 s (12 atoms, 36 k-points, 2 steps) to 46 s (24 atoms, 72 k-points, 5 steps) on 16 vCPUs, summing to 2.1 min.", "Our DFT code, r²SCAN+rVV10 single point with band energies, 4 runs (24 atoms, spin-polarised): from 23 s (3×3×3 k-mesh, bands at 13 k-points) to 2.8 min (72 k-points, bands at 156 k-points) on 16 vCPUs (Intel Xeon), summing to 4.9 min.", "Our DFT code, r²SCAN+rVV10+SOC single point with band energies, 2 runs (24 atoms, 3×3×3 k-mesh): 71 s (bands at 13 k-points) and 80 s (with a search for the band edges over many further k-points) on 16 vCPUs (Intel Xeon).", "Together these used 4.2 vCPU-hours."]}}